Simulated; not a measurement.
{"formula": "Tl2BaCdF6", "space_group": "P2_1/c", "property": "orbital make-up of the electronic states", "method": {"name": "r²SCAN, with Löwdin's projections of the states", "program": "our DFT code", "known_error": "In our tests on 61 crystals, our DFT code and VASP agreed within 0.05 eV on a centre and 1 point on a share nine times in ten, but another choice of orbitals often changes a share by 10 to 60% of itself, and typically moves a centre by 0.1 eV, or by 0.3 for an early metal's d and 0.7 for a metal's p."}, "notes": ["Our DFT code projects the states on free atoms' orbitals, made orthogonal by Löwdin's method, and our own script averages over energy, so counts and shares are approximate.", "A shell's centre is the mean energy of the middle 80% of its filled states, over all its element's atoms, and its marks are the means around their 10% and 90% points. Its count includes its share of the bonds, so a formally empty shell has one too.", "What a shell has below the lowest energy that is counted, as in the 2s bands of N, O and F, is left out, so its count can be short.", "In our tests against measurement (in arXiv:1505.05245 and arXiv:2007.11150), r²SCAN put the d states of Zn and Cd 1.6 to 3.2 eV too high.", "The shares of the highest filled and the lowest empty state are means over any states that are degenerate with them. Those within 0.3 eV can differ, since a flatter band nearby can outweigh that state.", "The rest of the states lies in shells that aren't named, such as most elements' outer s, or in no orbital, as between the atoms. Most metals' empty p shells aren't projected on, so their neighbours' counts and shares take in part of that weight.", "The empty d shell of Ba is projected on for the shares, and not for the counts.", "The d shell of Ba is wide enough to take in part of the neighbours' states, so its weight in the filled states can be too high.", "These states are calculated without spin–orbit coupling, which would split Ba 5p and Tl 6p.", "The remaining notes are on the crystal's structure and ground state.", "Without spin–orbit coupling, the gap in r²SCAN of a halide of Tl or Pb is typically about 10% too narrow.", "With spin–orbit coupling a gap in r²SCAN is usually too narrow, so it needn't be nearer the real one than the gap without."], "structure": {"cell": {"a": 6.193, "b": 6.889, "c": 11.156, "beta": 123.83}, "sites": [["Tl", "4e", 0.2163, 0.0451, 0.7282], ["Ba", "2a", 0, 0, 0], ["Cd", "2d", 0.5, 0, 0.5], ["F", "4e", 0.1698, 0.1661, 0.4817], ["F", "4e", 0.2405, 0.7415, 0.4359], ["F", "4e", 0.356, 0.0553, 0.2692]], "relaxed_in": "r²SCAN", "starting_structure": "a calculated one from the Alexandria database"}, "values": {"filled_shells": {"Tl 6s": {"electrons_per_atom": 1.9, "centre_eV": -2.1, "lower_mark_eV": -3.9, "upper_mark_eV": -0.1}, "Tl 6p": {"electrons_per_atom": 0.5, "centre_eV": -2.36, "lower_mark_eV": -5.0, "upper_mark_eV": -0.9}, "Ba 5p": {"electrons_per_atom": 5.9, "centre_eV": -9.86, "lower_mark_eV": -9.9, "upper_mark_eV": -8.2}, "Cd 4d": {"electrons_per_atom": 10.0, "centre_eV": -5.37, "lower_mark_eV": -5.7, "upper_mark_eV": -2.9}, "F 2p": {"electrons_per_atom": 5.7, "centre_eV": -2.16, "lower_mark_eV": -3.9, "upper_mark_eV": -1.0}}, "shares_within_0.3_eV_of_the_valence_band_top_percent": {"F 2p": 50, "Tl 6s": 45, "Tl 6p": 2, "Cd 4d": 1, "Ba 5d": 1, "the rest": 1}, "shares_within_0.3_eV_of_the_conduction_band_bottom_percent": {"Tl 6p": 58, "Ba 5d": 10, "F 2p": 7, "Tl 6s": 1, "the rest": 24}, "shares_of_the_highest_filled_state_percent": {"F 2p": 50, "Tl 6s": 46, "Cd 4d": 2, "Ba 5d": 1, "Tl 6p": 1, "the rest": 1}, "shares_of_the_lowest_empty_state_percent": {"Tl 6p": 55, "Ba 5d": 13, "F 2p": 6, "the rest": 26}}, "ground_state": {"method": "r²SCAN", "program": "our DFT code", "energy_above_hull_meV_per_atom": 67, "magnetic_order": "none"}, "notes_on_the_results": {"notes": ["Energies are from the valence-band top, and states are counted down to −12 eV, or −17 for Tl 6s, Ba 5p and Cd 4d. A shell may have gaps between its marks, so its centre is a mean and needn't be a level. Weight in a distant band can pull a mark far out, and the centre too.", "The highest energy at which Ba 5p holds most of the states is −9.76 eV, and the next band begins 0.85 eV above that."]}, "run_times": {"this_property": ["Our DFT code, r²SCAN single point with density of states, 2 runs (20 atoms, 48 k-points, 432-point k-mesh for the density of states): 63 to 78 s each on 16 vCPUs (Intel Xeon).", "Of these, the runs added for the analysis of the shells (methods run: r²SCAN) used 17 vCPU-minutes.", "Of these, the runs added for the analysis of the band edges (methods run: r²SCAN) used 21 vCPU-minutes.", "A calculation may also rest on runs that weren't added for it."]}}